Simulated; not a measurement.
{"formula": "Sr2Ag3RuO6", "space_group": "C2/m", "property": "relaxed structure and formation energy", "method": {"name": "r²SCAN", "program": "dft", "known_error": "On oxides and halides in our tests, it missed measured formation enthalpies by 0.07 eV per atom and volumes by 1% on average. Its competing phases and elements may have used one too. Put on one zero, their energies agreed within 0.13 meV per atom in nine of ten, but about one magnetic run in fifty ended in another state."}, "notes": ["A learned potential took the relaxation's first steps, and DFT finished it. No distortion of lower symmetry was looked for, except any that an order of spins or orbitals brings, so the crystal may be unstable against one.", "The hull is built from a list of measured and predicted phases of these elements, in the same method. Most of those were relaxed by a learned potential and then loosely by DFT, which in a few left the potential's cell as it was.", "In our tests the cohesive energies of 22 transition metals missed by 0.4 eV per atom on average, and a compound carries its elements' errors in proportion.", "A label such as Ag1 counts that element's sites, in the structure's order.", "Our list of phases has no other structure of this formula, so none was compared.", "Its gap is called direct or indirect in the zone of the magnetic cell, which is twice as large as the crystal's primitive cell and folds its bands.", "The calculation leaves out spin–orbit coupling, which is strong on Ru, and can change or remove the moments, and with them the order and any gap.", "r²SCAN can choose the wrong magnetic order, or give one to a crystal that really has none."], "caution": "Some of these results are doubtful; see the notes after them.", "structure": {"cell": {"a": 6.035, "b": 10.613, "c": 6.568, "beta": 108.94}, "sites": [["Ag", "2a", 0, 0, 0], ["Ag", "4g", 0, 0.3655, 0], ["Sr", "4h", 0, 0.1672, 0.5], ["Ru", "2d", 0, 0.5, 0.5], ["O", "4i", 0.1653, 0, 0.3272], ["O", "8j", 0.0733, 0.3646, 0.3275]], "relaxed_in": "r²SCAN", "before_relaxation": {"source": "a calculated one from the Alexandria database", "space_group": "C2/m", "cell": {"a": 6.112, "b": 10.745, "c": 6.645, "beta": 108.77}, "sites": [["Ag", "2a", 0, 0, 0], ["Ag", "4g", 0, 0.3652, 0], ["Sr", "4h", 0, 0.1669, 0.5], ["Ru", "2d", 0, 0.5, 0.5], ["O", "4i", 0.1645, 0, 0.3278], ["O", "8j", 0.0752, 0.3636, 0.3284]]}}, "values": {"formation_energy_eV_per_atom": -1.47, "energy_above_hull_meV_per_atom": 38, "cohesive_energy_eV_per_atom": 4.43, "band_gap_eV": 0.85, "gap_is_direct": true, "least_direct_gap_eV": 0.85, "density_g_per_cm3": 5.81, "volume_Å3_per_atom": 16.58, "magnetic_order": "antiferromagnetic", "kind_of_order_is_decided_in_this_method": true, "net_moment_μB_per_formula_unit": 0.0, "dimensions_of_bonding": 3, "is_polar": false, "nearest_neighbours_Å": {"Ru–O": 1.97, "Ag–O": 2.05, "Sr–O": 2.48}, "neighbours": {"Ag1": "2 O at 2.05 Å (180° apart)", "Ag2": "2 O at 2.05 Å (179° apart) and 1 Ag at 2.85 Å", "Sr": "6 O (4 at 2.48 and 2 at 2.49 Å)", "Ru": "6 O at 1.97 Å [RuO₆ octahedron, angles 86 to 94°]", "O1": "1 Ru at 1.97 Å, 1 Ag at 2.05 Å (Ru–O–Ag 131°) and 2 Sr at 2.48 Å", "O2": "1 Ru at 1.97 Å, 1 Ag at 2.05 Å (Ru–O–Ag 126°) and 2 Sr at 2.48 and 2.49 Å"}, "shortest_distances_of_other_pairs_Å": {"Sr–Sr": 3.49, "Sr–Ru": 3.5, "Ag–Ru": 3.58, "Ag–Sr": 3.68}, "lowest_mixture_of_other_formulas": [{"formula": "Sr4Ru2O9", "space_group": "P321", "share_of_atoms": 0.446, "formation_energy_eV_per_atom": -2.319, "structure_is_from": "the Materials Project"}, {"formula": "Ag3O", "space_group": "P-31m", "share_of_atoms": 0.286, "formation_energy_eV_per_atom": -0.128, "structure_is_from": "the Materials Project"}, {"formula": "Sr5Ru4O15", "space_group": "P-3c1", "share_of_atoms": 0.143, "formation_energy_eV_per_atom": -2.084, "structure_is_by_analogy": true}, {"formula": "SrAg2O4", "space_group": "I4_1/a", "share_of_atoms": 0.125, "formation_energy_eV_per_atom": -1.11, "structure_is_by_analogy": true}], "energy_above_that_mixture_meV_per_atom": 38}, "notes_on_the_results": {"notes": ["Through its 6 O, Sr shares edges with 3 Sr and 3 Ru. Through its 6 O, Ru shares edges with 6 Sr. That count leaves out Ag.", "The formation energy is relative to fcc Ag, fcc Sr (ferromagnetic in r²SCAN, unlike the real metal; the moments lower that metal by about 8 meV per Sr atom), hcp Ru and O₂ molecules.", "Without a U, the gap in r²SCAN of a compound with moments on an open d shell can be several times too narrow."]}, "run_times": {"relaxation_and_ground_state": ["The learned potential PET-MAD, first guess at the structure, which DFT may not use (12 atoms): 18 s on 4 vCPUs (AMD EPYC).", "r²SCAN single point, 4 runs (12 atoms): from 13 s (100 k-points, light settings) to 19 s (96 k-points, spin-polarised, light settings) on 4 vCPUs (AMD EPYC), summing to 65 s.", "r²SCAN single point, 9 runs (spin-polarised): from 8 s (12 atoms, 128 k-points, light settings) to 34 s (24 atoms, 96 k-points) on 16 vCPUs (AMD EPYC), summing to 2.4 min.", "r²SCAN relaxation, 2 runs (spin-polarised): 17 s (12 atoms, 100 k-points, 5 steps) and 29 s (24 atoms, 96 k-points, 4 steps) on 16 vCPUs (AMD EPYC).", "r²SCAN single point with band energies, 2 runs (24 atoms, 96 k-points, spin-polarised): 26 s (bands at 5 k-points) and 60 s (bands at 119 k-points) on 16 vCPUs (AMD EPYC).", "Together these used 80 vCPU-minutes."]}}